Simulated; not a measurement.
{"material": "amorphous SiO₂/largely crystalline HfO₂ with an oxide layer of 50% Gd and 50% La, at 10.9×10¹⁴ cations/cm²", "family": "thinner and thicker dipole layers between amorphous silica and largely crystalline hafnia", "design": {"dopant": "Gd", "codopant": "La", "share": 50, "cations": 12}, "added_cations_1e14_per_cm2": {"Gd": 5.44, "La": 5.44}, "method": "Learned potentials made this structure. NEP89 quenched the two films, and PET-MAD relaxed them, and then, with every mass set to 25 u, melted the middle of the stack at 5000 K, held it at 3200 K for 4.5 ps, cooled it to 1400 K in 9 ps and then to 100 K, and relaxed it. r²SCAN in VASP at 420 eV (PAW, Γ point, dipole correction) then relaxed it for up to 12 steps, towards 0.12 eV/Å. Atoms tagged 0 stayed where the potentials put them, and those tagged 2 moved as one body. A threshold shift is the vacuum step of a blank, which is the same stack with a layer of HfO₂, less this stack's. The learned potential is poor for open 4f shells, so it melted Y in place of Gd, and only the DFT relaxation tells the two apart. There Gd is trivalent, with its 4f electrons held in the core, so their levels are left out of the gap. Our DFT code has no PAW file of Eu, Gd or Yb with 4f in the core, so VASP calculated these cells. The undoped ones are our DFT code's. The blank's layer has as many cations as this one. What HSE06 adds to the blank is taken from a blank with eight. No cell was tested for whether bonds still join the silica to the hafnia.", "check_against_measurements": "At this dose the method failed its check. With La, Al and Y, mean shifts from the blank were 0.37 V off, where predicting no shift gives 0.29, though the three came out in the measured order. From the stack with no layer, which wasn't the check's zero, they were 0.20 V off. The measured values were interpolated or scaled from other doses, and the other elements and quantities are unchecked at this one. Measured with Gd alone, in other stacks: about −0.35 V from a cap of unknown dose, though +0.11 V without the gate's silicon overlayer (Caraveo-Frescas et al., Applied Physics Letters, 2012). Measured with La alone, in other stacks: −55 mV for each 10¹⁴/cm² (Suarez-Segovia et al., IEEE Electron Device Letters), and −0.35 V from a cap of unknown dose (Sato et al., VLSI Symposium 2008).", "limits": "There is no silicon channel, gate metal or fixed charge, and the layer was put at the interface by hand. The potentials have no explicit long-range electrostatics. PET-MAD's energies favour large dipoles more than r²SCAN's do, so it probably exaggerates differences between layers. The slab's free faces can set its gap. The melt's height is fixed by an assumed volume for each oxide, which the added thickness mostly repeats.", "note": "This is one small glass. Its step scatters from glass to glass by 0.6 to 1.2 V, depending on the layer, so only the mean of many is a prediction. A state's shares are of its weight inside VASP's PAW spheres, and another division would give other shares.", "zero_of_the_shifts": "The blank only adds HfO₂ to HfO₂, which should shift nothing, yet its vacuum step lies 0.41 ± 0.05 V from that of the stack with no layer, for an unknown cause. So the zero of these shifts is unsure by about that much, and those from the blank were mostly more negative than the measured ones.", "threshold_shift_of_all_cells_V": {"mean": -0.717, "standard_error": 0.077, "cells": 127, "mean_from_the_stack_with_no_layer": -0.307}, "r2SCAN": {"vacuum_step_hafnia_less_silica_eV": -0.304, "slab_gap_eV": 4.078, "highest_filled_state_shares": {"Si": 0.0, "O": 0.86, "Hf": 0.01, "Gd": 0.01, "La": 0.12}, "lowest_empty_state_shares": {"Si": 0.23, "O": 0.45, "Hf": 0.02, "Gd": 0.11, "La": 0.19}, "threshold_shift_V": -1.219, "largest_force_left_eV_per_angstrom": 0.269, "dopants": {"Gd": {"effective_coordination_number": 5.49, "oxygen_bond_angstrom": 2.302, "share_of_its_oxygens_on_Si": 0.21, "share_of_its_oxygens_on_Hf": 0.57}, "La": {"effective_coordination_number": 4.81, "oxygen_bond_angstrom": 2.393, "share_of_its_oxygens_on_Si": 0.35, "share_of_its_oxygens_on_Hf": 0.46}}, "Si_O_Si_bridges": 43, "oxygens_on_one_Si": 10, "O_O_bonds": 0}, "structure_from_the_learned_potentials": {"cell_angstrom": [10.5, 10.5, 31.0], "elements": "Si O O O O O O O O O Si Si O Si O O O O O Si O O Si Si Si O O Si O O O O O Si Si Si Si O O O Si O Si O O Si O Si O O O O O O O Si Si O O Si O Si Si O O Si O O O O O Si Hf Hf O Hf Hf O O O Hf O Hf O O O O O O O O O O O Hf Hf O O O O O O O O O O O Hf O O O Hf O Hf Hf O Hf O O Hf O Hf Hf O O Hf O O Hf O O Hf Hf O Hf O O O Hf O Hf O O Hf Gd O O La O La O O Gd O Gd Gd O O O Gd La O Gd O O O O La O La O O O La", "tags": "010010000000111110100001100110100011110101010110101010110010011000011110111212122212222222211122112221121221121212111212122211122111212111121221111111111111111111111111111111", "positions_angstrom": [[1.001, 0.464, 6.347], [0.661, 9.183, 10.025], [0.733, 9.462, 5.721], [10.414, 1.648, 6.006], [2.569, 7.842, 11.069], [9.079, 9.995, 8.685], [3.467, 5.588, 7.56], [7.79, 6.24, 5.359], [2.524, 7.428, 5.734], [0.857, 7.606, 7.672], [3.625, 1.691, 6.811], [9.263, 5.832, 5.942], [3.324, 10.253, 11.997], [3.772, 8.9, 11.222], [9.649, 1.49, 12.533], [0.543, 3.511, 11.313], [4.771, 5.922, 14.132], [1.061, 4.887, 7.909], [4.862, 1.395, 10.45], [0.24, 6.236, 8.302], [2.949, 3.075, 7.298], [9.174, 3.035, 8.039], [0.988, 7.881, 6.07], [7.058, 4.923, 11.549], [2.2, 3.676, 11.266], [4.939, 6.402, 5.411], [7.831, 2.153, 5.981], [4.064, 1.231, 11.854], [0.394, 6.534, 9.911], [4.55, 7.909, 7.491], [3.996, 3.598, 14.224], [6.599, 3.22, 8.039], [0.977, 0.293, 7.953], [2.572, 4.368, 8.172], [9.939, 2.215, 11.134], [0.075, 10.414, 9.214], [0.174, 2.969, 15.692], [7.352, 8.967, 10.537], [10.41, 6.859, 5.35], [5.137, 8.29, 11.974], [3.802, 6.824, 6.526], [8.489, 2.5, 10.34], [9.294, 2.764, 6.415], [7.433, 4.68, 9.953], [5.089, 1.95, 6.143], [6.381, 7.749, 11.039], [2.705, 4.032, 9.755], [7.906, 3.385, 9.016], [5.515, 4.48, 11.963], [3.947, 0.714, 8.044], [5.075, 1.32, 13.082], [9.305, 6.053, 7.566], [0.209, 1.21, 10.137], [6.349, 5.993, 7.521], [10.059, 8.753, 16.117], [4.33, 4.751, 13.102], [7.565, 9.588, 9.015], [6.233, 4.165, 5.584], [0.098, 7.788, 12.214], [6.339, 5.727, 5.915], [6.504, 0.295, 8.789], [4.932, 0.34, 9.233], [0.916, 7.83, 10.851], [2.498, 0.951, 5.899], [7.126, 8.416, 7.996], [6.422, 2.822, 6.452], [9.533, 4.225, 5.69], [8.106, 4.257, 12.558], [5.681, 7.034, 9.779], [2.854, 4.83, 12.259], [4.396, 9.415, 9.8], [5.906, 7.376, 8.226], [1.855, 3.385, 21.33], [8.588, 3.227, 21.421], [3.407, 7.151, 21.002], [8.745, 7.044, 25.222], [5.288, 8.053, 21.25], [1.742, 8.298, 23.637], [3.419, 9.52, 22.017], [1.745, 0.323, 23.832], [3.494, 9.71, 24.121], [5.244, 8.298, 23.639], [7.017, 5.713, 19.256], [10.497, 5.894, 25.645], [3.494, 3.087, 25.592], [8.744, 5.571, 23.836], [10.494, 8.334, 25.594], [5.243, 3.048, 23.636], [6.99, 3.086, 25.592], [6.994, 8.336, 25.597], [3.496, 0.647, 25.646], [10.464, 3.942, 21.877], [3.482, 4.36, 22.069], [6.779, 8.365, 16.78], [3.494, 4.459, 24.121], [10.494, 9.709, 24.124], [1.42, 1.54, 20.448], [5.282, 4.603, 19.731], [10.495, 3.086, 25.59], [6.993, 0.647, 25.65], [1.745, 3.049, 23.636], [7.005, 9.403, 21.99], [9.854, 0.482, 18.253], [3.495, 5.896, 25.648], [7.139, 4.888, 17.387], [8.743, 8.298, 23.639], [5.246, 0.323, 23.832], [10.454, 0.159, 20.073], [8.677, 6.284, 15.105], [5.243, 5.573, 23.833], [3.486, 0.382, 18.412], [6.994, 9.709, 24.126], [0.048, 6.981, 21.344], [1.746, 7.043, 25.219], [5.224, 3.491, 21.405], [5.192, 9.775, 20.165], [7.136, 0.218, 20.414], [8.743, 0.322, 23.837], [8.281, 4.116, 19.68], [5.245, 1.794, 25.22], [5.423, 7.272, 19.233], [8.744, 1.794, 25.221], [5.244, 7.044, 25.222], [6.993, 5.897, 25.646], [3.787, 2.141, 20.776], [3.242, 0.239, 20.356], [6.571, 2.015, 20.985], [10.495, 0.646, 25.646], [1.745, 1.796, 25.219], [0.74, 6.214, 16.891], [8.963, 1.329, 20.832], [1.679, 8.105, 21.574], [6.993, 4.46, 24.121], [1.636, 9.383, 19.996], [10.495, 4.46, 24.12], [1.704, 6.938, 14.568], [6.999, 4.338, 22.059], [7.148, 6.952, 21.094], [8.855, 7.979, 21.579], [1.747, 5.574, 23.829], [9.297, 5.753, 16.88], [3.49, 8.337, 25.591], [8.743, 3.048, 23.637], [1.526, 8.136, 16.097], [3.449, 6.165, 18.898], [10.47, 9.514, 22.01], [2.827, 2.281, 11.819], [8.041, 2.326, 17.564], [9.823, 3.738, 16.895], [3.582, 1.027, 15.076], [1.715, 2.712, 16.163], [4.686, 2.351, 16.688], [5.52, 4.221, 15.935], [9.808, 1.655, 15.351], [10.144, 10.231, 14.375], [2.302, 5.061, 15.372], [7.033, 0.229, 18.412], [4.811, 9.729, 15.58], [7.934, 10.085, 14.169], [4.959, 9.22, 17.747], [6.414, 8.416, 14.643], [0.383, 4.113, 14.536], [8.592, 9.058, 17.738], [8.608, 6.852, 18.432], [1.737, 9.919, 15.076], [8.766, 9.265, 20.015], [7.204, 6.59, 11.83], [9.886, 5.833, 13.275], [3.07, 7.905, 17.453], [3.045, 2.745, 18.159], [7.145, 2.765, 15.503], [3.682, 4.902, 17.091], [2.156, 4.391, 19.678], [7.47, 1.834, 13.529]]}, "structure_after_r2SCAN": {"cell_angstrom": [10.5, 10.5, 31.0], "elements": "Si O O O O O O O O O Si Si O Si O O O O O Si O O Si Si Si O O Si O O O O O Si Si Si Si O O O Si O Si O O Si O Si O O O O O O O Si Si O O Si O Si Si O O Si O O O O O Si Hf Hf O Hf Hf O O O Hf O Hf O O O O O O O O O O O Hf Hf O O O O O O O O O O O Hf O O O Hf O Hf Hf O Hf O O Hf O Hf Hf O O Hf O O Hf O O Hf Hf O Hf O O O Hf O Hf O O Hf Gd O O La O La O O Gd O Gd Gd O O O Gd La O Gd O O O O La O La O O O La", "tags": "010010000000111110100001100110100011110101010110101010110010011000011110111212122212222222211122112221121221121212111212122211122111212111121221111111111111111111111111111111", "positions_angstrom": [[1.001, 0.464, 6.347], [0.687, 9.181, 9.998], [0.733, 9.462, 5.721], [10.414, 1.648, 6.006], [2.527, 7.839, 11.093], [9.079, 9.995, 8.685], [3.467, 5.588, 7.56], [7.79, 6.24, 5.359], [2.524, 7.428, 5.734], [0.857, 7.606, 7.672], [3.625, 1.691, 6.811], [9.263, 5.832, 5.942], [3.264, 10.28, 11.935], [3.722, 8.913, 11.194], [9.561, 1.443, 12.476], [0.452, 3.508, 11.256], [4.675, 6.041, 13.942], [1.061, 4.887, 7.909], [4.84, 1.402, 10.446], [0.24, 6.236, 8.302], [2.949, 3.075, 7.298], [9.174, 3.035, 8.039], [0.988, 7.881, 6.07], [6.952, 4.923, 11.508], [2.097, 3.688, 11.217], [4.939, 6.402, 5.411], [7.831, 2.153, 5.981], [3.989, 1.268, 11.823], [0.378, 6.538, 9.907], [4.55, 7.909, 7.491], [3.804, 3.711, 14.08], [6.599, 3.22, 8.039], [0.977, 0.293, 7.953], [2.572, 4.368, 8.172], [9.884, 2.199, 11.108], [0.075, 10.409, 9.211], [-0.102, 2.97, 15.643], [7.341, 8.964, 10.535], [10.41, 6.859, 5.35], [5.099, 8.317, 11.944], [3.802, 6.824, 6.526], [8.441, 2.479, 10.317], [9.294, 2.764, 6.415], [7.417, 4.687, 9.935], [5.089, 1.95, 6.143], [6.353, 7.762, 11.03], [2.683, 4.009, 9.734], [7.906, 3.385, 9.016], [5.373, 4.541, 11.829], [3.947, 0.714, 8.044], [4.94, 1.385, 13.091], [9.305, 6.053, 7.566], [0.184, 1.214, 10.116], [6.349, 5.993, 7.521], [9.8, 8.8, 15.967], [4.188, 4.848, 12.961], [7.565, 9.588, 9.015], [6.233, 4.165, 5.584], [-0.03, 7.861, 12.167], [6.339, 5.727, 5.915], [6.504, 0.295, 8.789], [4.928, 0.34, 9.235], [0.87, 7.837, 10.859], [2.498, 0.951, 5.899], [7.126, 8.416, 7.996], [6.422, 2.822, 6.452], [9.533, 4.225, 5.69], [7.938, 4.226, 12.548], [5.666, 7.034, 9.773], [2.697, 4.904, 12.158], [4.377, 9.41, 9.778], [5.906, 7.376, 8.226], [1.311, 3.369, 21.092], [8.054, 3.202, 21.23], [2.901, 7.175, 20.823], [8.198, 7.022, 24.974], [4.793, 8.038, 21.049], [1.194, 8.277, 23.389], [2.84, 9.556, 21.785], [1.198, 0.302, 23.584], [2.947, 9.689, 23.873], [4.697, 8.277, 23.391], [6.544, 5.717, 19.11], [9.95, 5.873, 25.397], [2.947, 3.066, 25.344], [8.197, 5.55, 23.588], [9.947, 8.312, 25.346], [4.695, 3.026, 23.388], [6.443, 3.065, 25.343], [6.446, 8.315, 25.349], [2.948, 0.626, 25.398], [9.929, 3.926, 21.656], [2.948, 4.319, 21.832], [6.394, 8.253, 16.665], [2.947, 4.438, 23.873], [9.947, 9.687, 23.876], [0.914, 1.496, 20.331], [4.801, 4.531, 19.499], [9.948, 3.064, 25.342], [6.446, 0.625, 25.402], [1.198, 3.027, 23.388], [6.477, 9.384, 21.765], [9.361, 0.544, 18.091], [2.948, 5.875, 25.4], [6.852, 4.936, 17.278], [8.196, 8.277, 23.391], [4.699, 0.301, 23.584], [9.946, 0.171, 19.904], [8.426, 6.302, 15.177], [4.696, 5.552, 23.584], [3.046, 0.436, 18.174], [6.447, 9.688, 23.878], [-0.45, 7.003, 21.102], [1.199, 7.022, 24.971], [4.7, 3.461, 21.197], [4.673, 9.762, 19.981], [6.625, 0.203, 20.219], [8.196, 0.301, 23.588], [7.811, 4.106, 19.507], [4.698, 1.773, 24.971], [4.946, 7.235, 19.082], [8.197, 1.773, 24.973], [4.696, 7.023, 24.974], [6.445, 5.876, 25.398], [3.295, 2.123, 20.504], [2.711, 0.227, 20.099], [6.06, 2.0, 20.781], [9.948, 0.625, 25.398], [1.198, 1.774, 24.971], [0.452, 6.275, 16.948], [8.436, 1.336, 20.595], [1.17, 8.13, 21.34], [6.446, 4.438, 23.873], [1.111, 9.385, 19.74], [9.948, 4.438, 23.872], [1.286, 6.843, 14.459], [6.458, 4.327, 21.825], [6.652, 6.936, 20.927], [8.355, 7.969, 21.341], [1.2, 5.552, 23.581], [9.028, 5.718, 16.934], [2.943, 8.316, 25.343], [8.196, 3.027, 23.389], [1.194, 8.114, 15.957], [2.868, 6.213, 18.689], [9.947, 9.508, 21.781], [2.738, 2.299, 11.768], [7.687, 2.319, 17.523], [9.543, 3.71, 16.858], [3.322, 1.038, 15.02], [1.47, 2.76, 16.086], [4.544, 2.401, 16.526], [5.365, 4.31, 15.755], [9.595, 1.634, 15.238], [9.963, 10.231, 14.166], [2.079, 4.976, 15.198], [6.558, 0.193, 18.233], [4.533, 9.742, 15.406], [7.704, 10.03, 14.055], [4.604, 9.227, 17.603], [6.103, 8.374, 14.51], [0.073, 4.115, 14.473], [8.23, 9.041, 17.526], [8.217, 6.856, 18.406], [1.534, 9.856, 14.934], [8.26, 9.289, 19.821], [7.151, 6.588, 11.826], [9.633, 5.949, 13.331], [2.719, 7.962, 17.275], [2.966, 2.843, 18.06], [6.992, 2.814, 15.397], [3.465, 4.973, 16.903], [1.64, 4.344, 19.446], [7.351, 1.834, 13.488]]}, "run_times": ["melt and quench of 2 cells with the learned potential PET-MAD, 64 runs (174 atoms): 2,532 to 4,941 s each on 4 vCPUs (AMD EPYC, Intel Xeon).", "r²SCAN relaxation in VASP, 127 runs (174 atoms): 2,236 to 8,205 s each on 16 vCPUs (AMD EPYC, Intel Xeon).", "HSE06 single point in VASP, 4 runs (174 atoms): 1,864 to 2,504 s each on 16 vCPUs (AMD EPYC, Intel Xeon)."]}